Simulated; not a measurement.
{"series": "Protons in whole cells of amorphous In–Ga–Zn oxides with In:Zn = 1:2", "what_changes": "Ga's share of the cations, and the rate of cooling where the members' names differ in it", "about": "These values are gathered from the members' own records, and the series may have further members that aren't given here. A pair of members is compared in the methods that have both. The methods disagree on it if two put it in opposite orders, each by more than any stated margin, and it's otherwise too close to tell if one is within that margin. Signs are counted likewise. A percentage is null where the mean size is within the margin. Agreement between methods doesn't show that they're right.", "quantities": [{"quantity": "the mean over cells of the level (+1/−1) between a cell's lowest forms, with H⁻ alone at −1, from the conduction edge, in eV", "methods_and_checks": ["Plane-wave PAW DFT, in periodic amorphous cells of about 72 metal atoms that a learned potential quenched and r²SCAN relaxed. r²SCAN found the structures, and the hybrids are single points there. DD-PBE0 has 1/ε∞ of exact exchange, and HISS is a double range-separated hybrid. \"HSE06, relaxed\" is no single point, but has each structure converged again in HSE06. The hybrids ran only at each cell's weightiest sites and saddles, of which there are mostly 10 to 25. The film wasn't annealed about the proton. At −1, H may be H⁻ on metal, or a hydroxyl beside two electrons that metals trap, which in In–Ga–Zn oxides is usually the lower. The methods share their cells, so they can agree on a difference that is only the cells' scatter, and the margin is only about one standard error of a difference. A formation energy has the Fermi level at the same method's conduction edge, with the atoms at rest, counts O from ½O₂ and H from ½H₂, and has Kumagai and Oba's correction for a charge's images, as the mean over the cell's converged structures at that charge. The level is the Fermi level at which the lowest forms that were found at the two charges tie, wherever they lie in the cell. It's counted from that edge, so one in the gap is negative. We found no measured thermodynamic level or formation energy of this defect in an amorphous film, so those and their trends with composition are unchecked. r²SCAN and HSE06 make H a shallow donor in crystalline ZnO, In₂O₃ and β-Ga₂O₃, as H or muonium is observed to be, while DD-PBE0 and HISS put its (+1/−1) level 0.3 eV under β-Ga₂O₃'s conduction edge. In dense amorphous InGaZnO₄ each method makes the lowest H⁺ stabler than the lowest H⁻ up to the conduction edge, in all eight cells, and in HSE06 no neutral atom was stable at any of 58 sites, as measured carriers and muons imply. A hydroxyl beside two trapped electrons, which was searched after that check, is stabler than the cell's lowest H⁺ at the edge in one of them in DD-PBE0 and HISS, and in none in r²SCAN or HSE06. With no bar set, H⁻'s filled level there (at the 50 or so sites where it stood out from the valence band) was on average 27% shallower in HSE06 than a measured state that grows with H but may be OH's, and 3 to 6% deeper in HISS and DD-PBE0. Five of hydrogen's harmonic wavenumbers in crystalline ZnO and In₂O₃ were 5.3% from measured ones in r²SCAN (root mean square, with the stretches' anharmonicity taken out), which just misses our bar of 5%. HSE06's gap of amorphous InGaZnO₄ is 21% under measured ones, and DD-PBE0's and HISS's are 8 to 9% over."], "members": [{"member": "In:Ga:Zn = 1:0:2, cooled at 10 K/ps", "note": "7 cells have it, and the standard error is about 0.04.", "r²SCAN": 1.24, "HSE06": 1.09, "DD-PBE0": 0.79, "HISS": 0.74, "HSE06, relaxed": 1.06}, {"member": "In:Ga:Zn = 1:1:2, cooled at 30 K/ps", "note": "8 cells have it, and the standard error is about 0.05. In one of those cells a low site came from another search, which did anneal the film.", "r²SCAN": 0.99, "HSE06": 0.82, "DD-PBE0": 0.4, "HISS": 0.46, "HSE06, relaxed": 0.79}, {"member": "In:Ga:Zn = 1:3:2, cooled at 10 K/ps", "note": "8 cells have it, and the standard error is about 0.05.", "r²SCAN": 0.79, "HSE06": 0.59, "DD-PBE0": 0.11, "HISS": 0.21, "HSE06, relaxed": 0.56}], "agreement": {"margin": 0.07, "all methods": {"on_each_member's_sign": {"agree": 3, "disagree": 0}, "on_each_pair's_order": {"agree": 3, "disagree": 0}}, "HSE06 against r²SCAN": {"on_each_member's_sign": {"agree": 3, "disagree": 0}, "on_each_pair's_order": {"agree": 3, "disagree": 0}, "mean_difference": -0.173, "mean_absolute_difference_as_percent_of_the_mean_size": 17.2, "mean_absolute_difference_in_changes_between_members_as_percent_of_their_mean_size": 11.1}, "DD-PBE0 against r²SCAN": {"on_each_member's_sign": {"agree": 3, "disagree": 0}, "on_each_pair's_order": {"agree": 3, "disagree": 0}, "mean_difference": -0.573, "mean_absolute_difference_as_percent_of_the_mean_size": 57.0, "mean_absolute_difference_in_changes_between_members_as_percent_of_their_mean_size": 51.1}, "HISS against r²SCAN": {"on_each_member's_sign": {"agree": 3, "disagree": 0}, "on_each_pair's_order": {"agree": 3, "disagree": 0}, "mean_difference": -0.537, "mean_absolute_difference_as_percent_of_the_mean_size": 53.3, "mean_absolute_difference_in_changes_between_members_as_percent_of_their_mean_size": 17.8}, "HSE06, relaxed against r²SCAN": {"on_each_member's_sign": {"agree": 3, "disagree": 0}, "on_each_pair's_order": {"agree": 3, "disagree": 0}, "mean_difference": -0.203, "mean_absolute_difference_as_percent_of_the_mean_size": 20.2, "mean_absolute_difference_in_changes_between_members_as_percent_of_their_mean_size": 11.1}}}, {"quantity": "the mean over cells of the level (+1/−1) between a cell's lowest forms, with the lower of H⁻ and a hydroxyl beside two trapped electrons, from the conduction edge, in eV", "methods_and_checks": ["Plane-wave PAW DFT, in periodic amorphous cells of about 72 metal atoms that a learned potential quenched and r²SCAN relaxed. r²SCAN found the structures, and the hybrids are single points there. DD-PBE0 has 1/ε∞ of exact exchange, and HISS is a double range-separated hybrid. \"HSE06, relaxed\" is no single point, but has each structure converged again in HSE06. The hybrids ran only at each cell's weightiest sites and saddles, of which there are mostly 10 to 25. The film wasn't annealed about the proton. At −1, H may be H⁻ on metal, or a hydroxyl beside two electrons that metals trap, which in In–Ga–Zn oxides is usually the lower. The methods share their cells, so they can agree on a difference that is only the cells' scatter, and the margin is only about one standard error of a difference. A formation energy has the Fermi level at the same method's conduction edge, with the atoms at rest, counts O from ½O₂ and H from ½H₂, and has Kumagai and Oba's correction for a charge's images, as the mean over the cell's converged structures at that charge. The level is the Fermi level at which the lowest forms that were found at the two charges tie, wherever they lie in the cell. It's counted from that edge, so one in the gap is negative. At −1, H was also searched throughout the cell as a hydroxyl beside two electrons that metals trap, mostly by drawing two metals together as the O between them made way. That search was at (¼, ¼, ¼), and passed over any form whose undoing left the glass itself lower. Each such form has its own correction for images. It had no hops, so how fast it arises is unknown. We found no measured thermodynamic level or formation energy of this defect in an amorphous film, so those and their trends with composition are unchecked. r²SCAN and HSE06 make H a shallow donor in crystalline ZnO, In₂O₃ and β-Ga₂O₃, as H or muonium is observed to be, while DD-PBE0 and HISS put its (+1/−1) level 0.3 eV under β-Ga₂O₃'s conduction edge. In dense amorphous InGaZnO₄ each method makes the lowest H⁺ stabler than the lowest H⁻ up to the conduction edge, in all eight cells, and in HSE06 no neutral atom was stable at any of 58 sites, as measured carriers and muons imply. A hydroxyl beside two trapped electrons, which was searched after that check, is stabler than the cell's lowest H⁺ at the edge in one of them in DD-PBE0 and HISS, and in none in r²SCAN or HSE06. With no bar set, H⁻'s filled level there (at the 50 or so sites where it stood out from the valence band) was on average 27% shallower in HSE06 than a measured state that grows with H but may be OH's, and 3 to 6% deeper in HISS and DD-PBE0. Five of hydrogen's harmonic wavenumbers in crystalline ZnO and In₂O₃ were 5.3% from measured ones in r²SCAN (root mean square, with the stretches' anharmonicity taken out), which just misses our bar of 5%. HSE06's gap of amorphous InGaZnO₄ is 21% under measured ones, and DD-PBE0's and HISS's are 8 to 9% over."], "members": [{"member": "In:Ga:Zn = 1:0:2, cooled at 10 K/ps", "note": "7 cells have it, and the standard error is about 0.04. In 6 of those cells it rests on a trap that is shallow in r²SCAN, and half or more of such forms ionised in a larger cell.", "r²SCAN": 0.98, "HSE06": 0.79, "DD-PBE0": 0.49, "HISS": 0.47, "HSE06, relaxed": 0.75}, {"member": "In:Ga:Zn = 1:1:2, cooled at 30 K/ps", "note": "8 cells have it, and the standard error is about 0.07. In 2 of those cells it rests on a trap that is shallow in r²SCAN, and half or more of such forms ionised in a larger cell. In one of those cells a low site came from another search, which did anneal the film.", "r²SCAN": 0.7, "HSE06": 0.51, "DD-PBE0": 0.11, "HISS": 0.25, "HSE06, relaxed": 0.48}, {"member": "In:Ga:Zn = 1:3:2, cooled at 10 K/ps", "note": "8 cells have it, and the standard error is about 0.07.", "r²SCAN": 0.58, "HSE06": 0.34, "DD-PBE0": -0.13, "HISS": 0.02, "HSE06, relaxed": 0.3}], "agreement": {"margin": 0.1, "all methods": {"on_each_member's_sign": {"agree": 2, "disagree": 1}, "on_each_pair's_order": {"agree": 3, "disagree": 0}}, "HSE06 against r²SCAN": {"on_each_member's_sign": {"agree": 3, "disagree": 0}, "on_each_pair's_order": {"agree": 3, "disagree": 0}, "mean_difference": -0.207, "mean_absolute_difference_as_percent_of_the_mean_size": 27.4, "mean_absolute_difference_in_changes_between_members_as_percent_of_their_mean_size": 12.5}, "DD-PBE0 against r²SCAN": {"on_each_member's_sign": {"agree": 2, "disagree": 1}, "on_each_pair's_order": {"agree": 3, "disagree": 0}, "mean_difference": -0.597, "mean_absolute_difference_as_percent_of_the_mean_size": 79.2, "mean_absolute_difference_in_changes_between_members_as_percent_of_their_mean_size": 55.0}, "HISS against r²SCAN": {"on_each_member's_sign": {"agree": 2, "disagree": 0, "too_close_to_tell": 1}, "on_each_pair's_order": {"agree": 3, "disagree": 0}, "mean_difference": -0.507, "mean_absolute_difference_as_percent_of_the_mean_size": 67.3, "mean_absolute_difference_in_changes_between_members_as_percent_of_their_mean_size": 27.5}, "HSE06, relaxed against r²SCAN": {"on_each_member's_sign": {"agree": 3, "disagree": 0}, "on_each_pair's_order": {"agree": 3, "disagree": 0}, "mean_difference": -0.243, "mean_absolute_difference_as_percent_of_the_mean_size": 32.3, "mean_absolute_difference_in_changes_between_members_as_percent_of_their_mean_size": 15.0}}}, {"quantity": "the mean over cells of a cell's lowest formation energy at charge +1, with the Fermi level at the conduction edge, in eV", "methods_and_checks": ["Plane-wave PAW DFT, in periodic amorphous cells of about 72 metal atoms that a learned potential quenched and r²SCAN relaxed. r²SCAN found the structures, and the hybrids are single points there. DD-PBE0 has 1/ε∞ of exact exchange, and HISS is a double range-separated hybrid. \"HSE06, relaxed\" is no single point, but has each structure converged again in HSE06. The hybrids ran only at each cell's weightiest sites and saddles, of which there are mostly 10 to 25. The film wasn't annealed about the proton. At −1, H may be H⁻ on metal, or a hydroxyl beside two electrons that metals trap, which in In–Ga–Zn oxides is usually the lower. The methods share their cells, so they can agree on a difference that is only the cells' scatter, and the margin is only about one standard error of a difference. A formation energy has the Fermi level at the same method's conduction edge, with the atoms at rest, counts O from ½O₂ and H from ½H₂, and has Kumagai and Oba's correction for a charge's images, as the mean over the cell's converged structures at that charge. The level is the Fermi level at which the lowest forms that were found at the two charges tie, wherever they lie in the cell. It's counted from that edge, so one in the gap is negative. We found no measured thermodynamic level or formation energy of this defect in an amorphous film, so those and their trends with composition are unchecked. r²SCAN and HSE06 make H a shallow donor in crystalline ZnO, In₂O₃ and β-Ga₂O₃, as H or muonium is observed to be, while DD-PBE0 and HISS put its (+1/−1) level 0.3 eV under β-Ga₂O₃'s conduction edge. In dense amorphous InGaZnO₄ each method makes the lowest H⁺ stabler than the lowest H⁻ up to the conduction edge, in all eight cells, and in HSE06 no neutral atom was stable at any of 58 sites, as measured carriers and muons imply. A hydroxyl beside two trapped electrons, which was searched after that check, is stabler than the cell's lowest H⁺ at the edge in one of them in DD-PBE0 and HISS, and in none in r²SCAN or HSE06. With no bar set, H⁻'s filled level there (at the 50 or so sites where it stood out from the valence band) was on average 27% shallower in HSE06 than a measured state that grows with H but may be OH's, and 3 to 6% deeper in HISS and DD-PBE0. Five of hydrogen's harmonic wavenumbers in crystalline ZnO and In₂O₃ were 5.3% from measured ones in r²SCAN (root mean square, with the stretches' anharmonicity taken out), which just misses our bar of 5%. HSE06's gap of amorphous InGaZnO₄ is 21% under measured ones, and DD-PBE0's and HISS's are 8 to 9% over."], "members": [{"member": "In:Ga:Zn = 1:0:2, cooled at 10 K/ps", "note": "7 cells have it, and the standard error is about 0.05.", "r²SCAN": -1.45, "HSE06": -1.3, "DD-PBE0": -1.0, "HISS": -1.01, "HSE06, relaxed": -1.26}, {"member": "In:Ga:Zn = 1:1:2, cooled at 30 K/ps", "note": "8 cells have it, and the standard error is about 0.06. In one of those cells a low site came from another search, which did anneal the film.", "r²SCAN": -1.2, "HSE06": -1.03, "DD-PBE0": -0.63, "HISS": -0.73, "HSE06, relaxed": -1.0}, {"member": "In:Ga:Zn = 1:3:2, cooled at 10 K/ps", "note": "8 cells have it, and the standard error is about 0.06.", "r²SCAN": -0.96, "HSE06": -0.72, "DD-PBE0": -0.26, "HISS": -0.37, "HSE06, relaxed": -0.69}], "agreement": {"margin": 0.09, "all methods": {"on_each_member's_sign": {"agree": 3, "disagree": 0}, "on_each_pair's_order": {"agree": 3, "disagree": 0}}, "HSE06 against r²SCAN": {"on_each_member's_sign": {"agree": 3, "disagree": 0}, "on_each_pair's_order": {"agree": 3, "disagree": 0}, "mean_difference": 0.187, "mean_absolute_difference_as_percent_of_the_mean_size": 15.5, "mean_absolute_difference_in_changes_between_members_as_percent_of_their_mean_size": 18.4}, "DD-PBE0 against r²SCAN": {"on_each_member's_sign": {"agree": 3, "disagree": 0}, "on_each_pair's_order": {"agree": 3, "disagree": 0}, "mean_difference": 0.573, "mean_absolute_difference_as_percent_of_the_mean_size": 47.6, "mean_absolute_difference_in_changes_between_members_as_percent_of_their_mean_size": 51.0}, "HISS against r²SCAN": {"on_each_member's_sign": {"agree": 3, "disagree": 0}, "on_each_pair's_order": {"agree": 3, "disagree": 0}, "mean_difference": 0.5, "mean_absolute_difference_as_percent_of_the_mean_size": 41.6, "mean_absolute_difference_in_changes_between_members_as_percent_of_their_mean_size": 30.6}, "HSE06, relaxed against r²SCAN": {"on_each_member's_sign": {"agree": 3, "disagree": 0}, "on_each_pair's_order": {"agree": 3, "disagree": 0}, "mean_difference": 0.22, "mean_absolute_difference_as_percent_of_the_mean_size": 18.3, "mean_absolute_difference_in_changes_between_members_as_percent_of_their_mean_size": 16.3}}}, {"quantity": "the mean over cells of a cell's lowest formation energy at charge −1 as H⁻, with the Fermi level at the conduction edge, in eV", "methods_and_checks": ["Plane-wave PAW DFT, in periodic amorphous cells of about 72 metal atoms that a learned potential quenched and r²SCAN relaxed. r²SCAN found the structures, and the hybrids are single points there. DD-PBE0 has 1/ε∞ of exact exchange, and HISS is a double range-separated hybrid. \"HSE06, relaxed\" is no single point, but has each structure converged again in HSE06. The hybrids ran only at each cell's weightiest sites and saddles, of which there are mostly 10 to 25. The film wasn't annealed about the proton. At −1, H may be H⁻ on metal, or a hydroxyl beside two electrons that metals trap, which in In–Ga–Zn oxides is usually the lower. The methods share their cells, so they can agree on a difference that is only the cells' scatter, and the margin is only about one standard error of a difference. A formation energy has the Fermi level at the same method's conduction edge, with the atoms at rest, counts O from ½O₂ and H from ½H₂, and has Kumagai and Oba's correction for a charge's images, as the mean over the cell's converged structures at that charge. The level is the Fermi level at which the lowest forms that were found at the two charges tie, wherever they lie in the cell. It's counted from that edge, so one in the gap is negative. We found no measured thermodynamic level or formation energy of this defect in an amorphous film, so those and their trends with composition are unchecked. r²SCAN and HSE06 make H a shallow donor in crystalline ZnO, In₂O₃ and β-Ga₂O₃, as H or muonium is observed to be, while DD-PBE0 and HISS put its (+1/−1) level 0.3 eV under β-Ga₂O₃'s conduction edge. In dense amorphous InGaZnO₄ each method makes the lowest H⁺ stabler than the lowest H⁻ up to the conduction edge, in all eight cells, and in HSE06 no neutral atom was stable at any of 58 sites, as measured carriers and muons imply. A hydroxyl beside two trapped electrons, which was searched after that check, is stabler than the cell's lowest H⁺ at the edge in one of them in DD-PBE0 and HISS, and in none in r²SCAN or HSE06. With no bar set, H⁻'s filled level there (at the 50 or so sites where it stood out from the valence band) was on average 27% shallower in HSE06 than a measured state that grows with H but may be OH's, and 3 to 6% deeper in HISS and DD-PBE0. Five of hydrogen's harmonic wavenumbers in crystalline ZnO and In₂O₃ were 5.3% from measured ones in r²SCAN (root mean square, with the stretches' anharmonicity taken out), which just misses our bar of 5%. HSE06's gap of amorphous InGaZnO₄ is 21% under measured ones, and DD-PBE0's and HISS's are 8 to 9% over."], "members": [{"member": "In:Ga:Zn = 1:0:2, cooled at 10 K/ps", "note": "7 cells have it, and the standard error is about 0.05.", "r²SCAN": 1.03, "HSE06": 0.88, "DD-PBE0": 0.57, "HISS": 0.46, "HSE06, relaxed": 0.85}, {"member": "In:Ga:Zn = 1:1:2, cooled at 30 K/ps", "note": "8 cells have it, and the standard error is about 0.07. In one of those cells a low site came from another search, which did anneal the film.", "r²SCAN": 0.79, "HSE06": 0.61, "DD-PBE0": 0.18, "HISS": 0.18, "HSE06, relaxed": 0.58}, {"member": "In:Ga:Zn = 1:3:2, cooled at 10 K/ps", "note": "8 cells have it, and the standard error is about 0.05.", "r²SCAN": 0.63, "HSE06": 0.45, "DD-PBE0": -0.04, "HISS": 0.05, "HSE06, relaxed": 0.42}], "agreement": {"margin": 0.11, "all methods": {"on_each_member's_sign": {"agree": 2, "disagree": 0, "too_close_to_tell": 1}, "on_each_pair's_order": {"agree": 3, "disagree": 0}}, "HSE06 against r²SCAN": {"on_each_member's_sign": {"agree": 3, "disagree": 0}, "on_each_pair's_order": {"agree": 3, "disagree": 0}, "mean_difference": -0.17, "mean_absolute_difference_as_percent_of_the_mean_size": 20.8, "mean_absolute_difference_in_changes_between_members_as_percent_of_their_mean_size": 7.5}, "DD-PBE0 against r²SCAN": {"on_each_member's_sign": {"agree": 2, "disagree": 0, "too_close_to_tell": 1}, "on_each_pair's_order": {"agree": 3, "disagree": 0}, "mean_difference": -0.58, "mean_absolute_difference_as_percent_of_the_mean_size": 71.0, "mean_absolute_difference_in_changes_between_members_as_percent_of_their_mean_size": 52.5}, "HISS against r²SCAN": {"on_each_member's_sign": {"agree": 2, "disagree": 0, "too_close_to_tell": 1}, "on_each_pair's_order": {"agree": 3, "disagree": 0}, "mean_difference": -0.587, "mean_absolute_difference_as_percent_of_the_mean_size": 71.8, "mean_absolute_difference_in_changes_between_members_as_percent_of_their_mean_size": 10.0}, "HSE06, relaxed against r²SCAN": {"on_each_member's_sign": {"agree": 3, "disagree": 0}, "on_each_pair's_order": {"agree": 3, "disagree": 0}, "mean_difference": -0.2, "mean_absolute_difference_as_percent_of_the_mean_size": 24.5, "mean_absolute_difference_in_changes_between_members_as_percent_of_their_mean_size": 7.5}}}, {"quantity": "the mean over cells of the long-range barrier at charge +1, in eV", "methods_and_checks": ["Plane-wave PAW DFT, in periodic amorphous cells of about 72 metal atoms that a learned potential quenched and r²SCAN relaxed. r²SCAN found the structures, and the hybrids are single points there. DD-PBE0 has 1/ε∞ of exact exchange, and HISS is a double range-separated hybrid. \"HSE06, relaxed\" is no single point, but has each structure converged again in HSE06. The hybrids ran only at each cell's weightiest sites and saddles, of which there are mostly 10 to 25. The film wasn't annealed about the proton. At −1, H may be H⁻ on metal, or a hydroxyl beside two electrons that metals trap, which in In–Ga–Zn oxides is usually the lower. The methods share their cells, so they can agree on a difference that is only the cells' scatter, and the margin is only about one standard error of a difference. D is the diffusivity of one defect of charge +1 on a cell's network of hops, and the barrier is that of the lowest way across it. D at the edge is for the Fermi level at the conduction edge, if the proton freely becomes the cell's lowest hydride or, where that was searched, its lowest hydroxyl beside two trapped electrons, which are assumed not to move. It counts H's own three modes in each. A hydride can in fact hop, which may raise it by several decades where the (+1/−1) level is in the gap, while a lower form at −1 would lower it. For H⁺ in crystalline In₂O₃, HSE06's diffusivity at 450 °C was 6 times the measured one, within our bar of 30 times, but its activation energy was 44% (0.21 eV) too high, which misses our bar of 25%. In amorphous InGaZnO₄, HSE06's diffusivity (a geometric mean of eight cells) was off from four measured ones by a factor of 12 (from the logarithms' root mean square), within the bar of 30, being about 12 times too low at 100 °C and 19 times too high at 400. Its activation energy was 54% (0.44 eV) over the slope through those four, which misses the bar of 25%, and the other methods' were 46 to 68% over. The search was widened after the first comparison, in which HSE06 had a factor of 14 and 61%. The four are from one study, by way of a later paper's figure, of films rich in H whose ratio we took to be 1:1:1, and don't lie on one line: deuterium's slope up to 200 °C is 0.89 eV, and H's from 300 °C is 1.29. In crystalline ZnO, where we set no bar as measured slopes disagree, HSE06's diffusivity at 300 °C was about 85 times two measured ones, which traps may lower. Models of films' anneals and transistors' drift that were built on like calculations have missed their tests against measurements."], "members": [{"member": "In:Ga:Zn = 1:0:2, cooled at 10 K/ps", "note": "7 cells have it, and the standard error is about 0.06.", "r²SCAN": 1.23, "HSE06": 1.27, "DD-PBE0": 1.27, "HISS": 1.34, "HSE06, relaxed": 1.26}, {"member": "In:Ga:Zn = 1:1:2, cooled at 30 K/ps", "note": "8 cells have it, and the standard error is about 0.05. In one of those cells a low site came from another search, which did anneal the film.", "r²SCAN": 1.21, "HSE06": 1.27, "DD-PBE0": 1.29, "HISS": 1.39, "HSE06, relaxed": 1.27}, {"member": "In:Ga:Zn = 1:3:2, cooled at 10 K/ps", "note": "8 cells have it, and the standard error is about 0.05.", "r²SCAN": 1.34, "HSE06": 1.36, "DD-PBE0": 1.38, "HISS": 1.46, "HSE06, relaxed": 1.36}], "agreement": {"margin": 0.08, "all methods": {"on_each_member's_sign": {"agree": 3, "disagree": 0}, "on_each_pair's_order": {"agree": 1, "disagree": 0, "too_close_to_tell": 2}}, "HSE06 against r²SCAN": {"on_each_member's_sign": {"agree": 3, "disagree": 0}, "on_each_pair's_order": {"agree": 2, "disagree": 0, "too_close_to_tell": 1}, "mean_difference": 0.04, "mean_absolute_difference_as_percent_of_the_mean_size": 3.2, "mean_absolute_difference_in_changes_between_members_as_percent_of_their_mean_size": 30.8}, "DD-PBE0 against r²SCAN": {"on_each_member's_sign": {"agree": 3, "disagree": 0}, "on_each_pair's_order": {"agree": 2, "disagree": 0, "too_close_to_tell": 1}, "mean_difference": 0.0533, "mean_absolute_difference_as_percent_of_the_mean_size": 4.2, "mean_absolute_difference_in_changes_between_members_as_percent_of_their_mean_size": 30.8}, "HISS against r²SCAN": {"on_each_member's_sign": {"agree": 3, "disagree": 0}, "on_each_pair's_order": {"agree": 1, "disagree": 0, "too_close_to_tell": 2}, "mean_difference": 0.137, "mean_absolute_difference_as_percent_of_the_mean_size": 10.8, "mean_absolute_difference_in_changes_between_members_as_percent_of_their_mean_size": 53.8}, "HSE06, relaxed against r²SCAN": {"on_each_member's_sign": {"agree": 3, "disagree": 0}, "on_each_pair's_order": {"agree": 2, "disagree": 0, "too_close_to_tell": 1}, "mean_difference": 0.0367, "mean_absolute_difference_as_percent_of_the_mean_size": 2.9, "mean_absolute_difference_in_changes_between_members_as_percent_of_their_mean_size": 30.8}}}, {"quantity": "the mean over cells of the formation energy at charge +1 at the top of the lowest way of hops across a cell, with the Fermi level at the conduction edge, in eV", "methods_and_checks": ["Plane-wave PAW DFT, in periodic amorphous cells of about 72 metal atoms that a learned potential quenched and r²SCAN relaxed. r²SCAN found the structures, and the hybrids are single points there. DD-PBE0 has 1/ε∞ of exact exchange, and HISS is a double range-separated hybrid. \"HSE06, relaxed\" is no single point, but has each structure converged again in HSE06. The hybrids ran only at each cell's weightiest sites and saddles, of which there are mostly 10 to 25. The film wasn't annealed about the proton. At −1, H may be H⁻ on metal, or a hydroxyl beside two electrons that metals trap, which in In–Ga–Zn oxides is usually the lower. The methods share their cells, so they can agree on a difference that is only the cells' scatter, and the margin is only about one standard error of a difference. A formation energy has the Fermi level at the same method's conduction edge, with the atoms at rest, counts O from ½O₂ and H from ½H₂, and has Kumagai and Oba's correction for a charge's images, as the mean over the cell's converged structures at that charge. The level is the Fermi level at which the lowest forms that were found at the two charges tie, wherever they lie in the cell. It's counted from that edge, so one in the gap is negative. For H⁺ in crystalline In₂O₃, HSE06's diffusivity at 450 °C was 6 times the measured one, within our bar of 30 times, but its activation energy was 44% (0.21 eV) too high, which misses our bar of 25%. In amorphous InGaZnO₄, HSE06's diffusivity (a geometric mean of eight cells) was off from four measured ones by a factor of 12 (from the logarithms' root mean square), within the bar of 30, being about 12 times too low at 100 °C and 19 times too high at 400. Its activation energy was 54% (0.44 eV) over the slope through those four, which misses the bar of 25%, and the other methods' were 46 to 68% over. The search was widened after the first comparison, in which HSE06 had a factor of 14 and 61%. The four are from one study, by way of a later paper's figure, of films rich in H whose ratio we took to be 1:1:1, and don't lie on one line: deuterium's slope up to 200 °C is 0.89 eV, and H's from 300 °C is 1.29. In crystalline ZnO, where we set no bar as measured slopes disagree, HSE06's diffusivity at 300 °C was about 85 times two measured ones, which traps may lower. Models of films' anneals and transistors' drift that were built on like calculations have missed their tests against measurements."], "members": [{"member": "In:Ga:Zn = 1:0:2, cooled at 10 K/ps", "note": "7 cells have it, and the standard error is about 0.05.", "r²SCAN": -0.22, "HSE06": -0.03, "DD-PBE0": 0.27, "HISS": 0.32, "HSE06, relaxed": 0.0}, {"member": "In:Ga:Zn = 1:1:2, cooled at 30 K/ps", "note": "8 cells have it, and the standard error is about 0.03. In one of those cells a low site came from another search, which did anneal the film.", "r²SCAN": 0.01, "HSE06": 0.24, "DD-PBE0": 0.67, "HISS": 0.65, "HSE06, relaxed": 0.27}, {"member": "In:Ga:Zn = 1:3:2, cooled at 10 K/ps", "note": "8 cells have it, and the standard error is about 0.02.", "r²SCAN": 0.38, "HSE06": 0.64, "DD-PBE0": 1.13, "HISS": 1.09, "HSE06, relaxed": 0.67}], "agreement": {"margin": 0.07, "all methods": {"on_each_member's_sign": {"agree": 1, "disagree": 1, "too_close_to_tell": 1}, "on_each_pair's_order": {"agree": 3, "disagree": 0}}, "HSE06 against r²SCAN": {"on_each_member's_sign": {"agree": 1, "disagree": 0, "too_close_to_tell": 2}, "on_each_pair's_order": {"agree": 3, "disagree": 0}, "mean_difference": 0.227, "mean_absolute_difference_as_percent_of_the_mean_size": 111.5, "mean_absolute_difference_in_changes_between_members_as_percent_of_their_mean_size": 11.7}, "DD-PBE0 against r²SCAN": {"on_each_member's_sign": {"agree": 1, "disagree": 1, "too_close_to_tell": 1}, "on_each_pair's_order": {"agree": 3, "disagree": 0}, "mean_difference": 0.633, "mean_absolute_difference_as_percent_of_the_mean_size": 311.5, "mean_absolute_difference_in_changes_between_members_as_percent_of_their_mean_size": 43.3}, "HISS against r²SCAN": {"on_each_member's_sign": {"agree": 1, "disagree": 1, "too_close_to_tell": 1}, "on_each_pair's_order": {"agree": 3, "disagree": 0}, "mean_difference": 0.63, "mean_absolute_difference_as_percent_of_the_mean_size": 309.8, "mean_absolute_difference_in_changes_between_members_as_percent_of_their_mean_size": 28.3}, "HSE06, relaxed against r²SCAN": {"on_each_member's_sign": {"agree": 1, "disagree": 0, "too_close_to_tell": 2}, "on_each_pair's_order": {"agree": 3, "disagree": 0}, "mean_difference": 0.257, "mean_absolute_difference_as_percent_of_the_mean_size": 126.2, "mean_absolute_difference_in_changes_between_members_as_percent_of_their_mean_size": 11.7}}}, {"quantity": "the mean over cells of log10 of D, in cm²/s, at 300 °C", "methods_and_checks": ["Plane-wave PAW DFT, in periodic amorphous cells of about 72 metal atoms that a learned potential quenched and r²SCAN relaxed. r²SCAN found the structures, and the hybrids are single points there. DD-PBE0 has 1/ε∞ of exact exchange, and HISS is a double range-separated hybrid. \"HSE06, relaxed\" is no single point, but has each structure converged again in HSE06. The hybrids ran only at each cell's weightiest sites and saddles, of which there are mostly 10 to 25. The film wasn't annealed about the proton. At −1, H may be H⁻ on metal, or a hydroxyl beside two electrons that metals trap, which in In–Ga–Zn oxides is usually the lower. The methods share their cells, so they can agree on a difference that is only the cells' scatter, and the margin is only about one standard error of a difference. D is the diffusivity of one defect of charge +1 on a cell's network of hops, and the barrier is that of the lowest way across it. D at the edge is for the Fermi level at the conduction edge, if the proton freely becomes the cell's lowest hydride or, where that was searched, its lowest hydroxyl beside two trapped electrons, which are assumed not to move. It counts H's own three modes in each. A hydride can in fact hop, which may raise it by several decades where the (+1/−1) level is in the gap, while a lower form at −1 would lower it. For H⁺ in crystalline In₂O₃, HSE06's diffusivity at 450 °C was 6 times the measured one, within our bar of 30 times, but its activation energy was 44% (0.21 eV) too high, which misses our bar of 25%. In amorphous InGaZnO₄, HSE06's diffusivity (a geometric mean of eight cells) was off from four measured ones by a factor of 12 (from the logarithms' root mean square), within the bar of 30, being about 12 times too low at 100 °C and 19 times too high at 400. Its activation energy was 54% (0.44 eV) over the slope through those four, which misses the bar of 25%, and the other methods' were 46 to 68% over. The search was widened after the first comparison, in which HSE06 had a factor of 14 and 61%. The four are from one study, by way of a later paper's figure, of films rich in H whose ratio we took to be 1:1:1, and don't lie on one line: deuterium's slope up to 200 °C is 0.89 eV, and H's from 300 °C is 1.29. In crystalline ZnO, where we set no bar as measured slopes disagree, HSE06's diffusivity at 300 °C was about 85 times two measured ones, which traps may lower. Models of films' anneals and transistors' drift that were built on like calculations have missed their tests against measurements."], "members": [{"member": "In:Ga:Zn = 1:0:2, cooled at 10 K/ps", "note": "7 cells have it, and the standard error is about 0.3.", "r²SCAN": -11.4, "HSE06": -11.5, "DD-PBE0": -11.5, "HISS": -11.9, "HSE06, relaxed": -11.5}, {"member": "In:Ga:Zn = 1:1:2, cooled at 30 K/ps", "note": "8 cells have it, and the standard error is about 0.4. In one of those cells a low site came from another search, which did anneal the film.", "r²SCAN": -11.7, "HSE06": -12.0, "DD-PBE0": -12.1, "HISS": -12.5, "HSE06, relaxed": -12.0}, {"member": "In:Ga:Zn = 1:3:2, cooled at 10 K/ps", "note": "8 cells have it, and the standard error is about 0.6.", "r²SCAN": -12.6, "HSE06": -12.8, "DD-PBE0": -12.9, "HISS": -13.3, "HSE06, relaxed": -12.8}], "agreement": {"margin": 0.85, "all methods": {"on_each_member's_sign": {"agree": 3, "disagree": 0}, "on_each_pair's_order": {"agree": 1, "disagree": 0, "too_close_to_tell": 2}}, "HSE06 against r²SCAN": {"on_each_member's_sign": {"agree": 3, "disagree": 0}, "on_each_pair's_order": {"agree": 1, "disagree": 0, "too_close_to_tell": 2}, "mean_difference": -0.2, "mean_absolute_difference_as_percent_of_the_mean_size": 1.7, "mean_absolute_difference_in_changes_between_members_as_percent_of_their_mean_size": null}, "DD-PBE0 against r²SCAN": {"on_each_member's_sign": {"agree": 3, "disagree": 0}, "on_each_pair's_order": {"agree": 1, "disagree": 0, "too_close_to_tell": 2}, "mean_difference": -0.267, "mean_absolute_difference_as_percent_of_the_mean_size": 2.2, "mean_absolute_difference_in_changes_between_members_as_percent_of_their_mean_size": null}, "HISS against r²SCAN": {"on_each_member's_sign": {"agree": 3, "disagree": 0}, "on_each_pair's_order": {"agree": 1, "disagree": 0, "too_close_to_tell": 2}, "mean_difference": -0.667, "mean_absolute_difference_as_percent_of_the_mean_size": 5.6, "mean_absolute_difference_in_changes_between_members_as_percent_of_their_mean_size": null}, "HSE06, relaxed against r²SCAN": {"on_each_member's_sign": {"agree": 3, "disagree": 0}, "on_each_pair's_order": {"agree": 1, "disagree": 0, "too_close_to_tell": 2}, "mean_difference": -0.2, "mean_absolute_difference_as_percent_of_the_mean_size": 1.7, "mean_absolute_difference_in_changes_between_members_as_percent_of_their_mean_size": null}}}, {"quantity": "the mean over cells of log10 of D at the edge, in cm²/s, at 300 °C", "methods_and_checks": ["Plane-wave PAW DFT, in periodic amorphous cells of about 72 metal atoms that a learned potential quenched and r²SCAN relaxed. r²SCAN found the structures, and the hybrids are single points there. DD-PBE0 has 1/ε∞ of exact exchange, and HISS is a double range-separated hybrid. \"HSE06, relaxed\" is no single point, but has each structure converged again in HSE06. The hybrids ran only at each cell's weightiest sites and saddles, of which there are mostly 10 to 25. The film wasn't annealed about the proton. At −1, H may be H⁻ on metal, or a hydroxyl beside two electrons that metals trap, which in In–Ga–Zn oxides is usually the lower. The methods share their cells, so they can agree on a difference that is only the cells' scatter, and the margin is only about one standard error of a difference. D is the diffusivity of one defect of charge +1 on a cell's network of hops, and the barrier is that of the lowest way across it. D at the edge is for the Fermi level at the conduction edge, if the proton freely becomes the cell's lowest hydride or, where that was searched, its lowest hydroxyl beside two trapped electrons, which are assumed not to move. It counts H's own three modes in each. A hydride can in fact hop, which may raise it by several decades where the (+1/−1) level is in the gap, while a lower form at −1 would lower it. For H⁺ in crystalline In₂O₃, HSE06's diffusivity at 450 °C was 6 times the measured one, within our bar of 30 times, but its activation energy was 44% (0.21 eV) too high, which misses our bar of 25%. In amorphous InGaZnO₄, HSE06's diffusivity (a geometric mean of eight cells) was off from four measured ones by a factor of 12 (from the logarithms' root mean square), within the bar of 30, being about 12 times too low at 100 °C and 19 times too high at 400. Its activation energy was 54% (0.44 eV) over the slope through those four, which misses the bar of 25%, and the other methods' were 46 to 68% over. The search was widened after the first comparison, in which HSE06 had a factor of 14 and 61%. The four are from one study, by way of a later paper's figure, of films rich in H whose ratio we took to be 1:1:1, and don't lie on one line: deuterium's slope up to 200 °C is 0.89 eV, and H's from 300 °C is 1.29. In crystalline ZnO, where we set no bar as measured slopes disagree, HSE06's diffusivity at 300 °C was about 85 times two measured ones, which traps may lower. Models of films' anneals and transistors' drift that were built on like calculations have missed their tests against measurements."], "members": [{"member": "In:Ga:Zn = 1:0:2, cooled at 10 K/ps", "note": "7 cells have it, and the standard error is about 0.3.", "r²SCAN": -11.4, "HSE06": -11.5, "DD-PBE0": -11.5, "HISS": -11.9, "HSE06, relaxed": -11.5}, {"member": "In:Ga:Zn = 1:1:2, cooled at 30 K/ps", "note": "8 cells have it, and the standard error is about 0.5. In one of those cells a low site came from another search, which did anneal the film.", "r²SCAN": -11.7, "HSE06": -12.0, "DD-PBE0": -12.6, "HISS": -12.8, "HSE06, relaxed": -12.0}, {"member": "In:Ga:Zn = 1:3:2, cooled at 10 K/ps", "note": "8 cells have it, and the standard error is about 0.6.", "r²SCAN": -12.6, "HSE06": -12.8, "DD-PBE0": -15.4, "HISS": -14.3, "HSE06, relaxed": -12.8}], "agreement": {"margin": 0.89, "all methods": {"on_each_member's_sign": {"agree": 3, "disagree": 0}, "on_each_pair's_order": {"agree": 1, "disagree": 0, "too_close_to_tell": 2}}, "HSE06 against r²SCAN": {"on_each_member's_sign": {"agree": 3, "disagree": 0}, "on_each_pair's_order": {"agree": 1, "disagree": 0, "too_close_to_tell": 2}, "mean_difference": -0.2, "mean_absolute_difference_as_percent_of_the_mean_size": 1.7, "mean_absolute_difference_in_changes_between_members_as_percent_of_their_mean_size": null}, "DD-PBE0 against r²SCAN": {"on_each_member's_sign": {"agree": 3, "disagree": 0}, "on_each_pair's_order": {"agree": 2, "disagree": 0, "too_close_to_tell": 1}, "mean_difference": -1.27, "mean_absolute_difference_as_percent_of_the_mean_size": 10.6, "mean_absolute_difference_in_changes_between_members_as_percent_of_their_mean_size": null}, "HISS against r²SCAN": {"on_each_member's_sign": {"agree": 3, "disagree": 0}, "on_each_pair's_order": {"agree": 2, "disagree": 0, "too_close_to_tell": 1}, "mean_difference": -1.1, "mean_absolute_difference_as_percent_of_the_mean_size": 9.2, "mean_absolute_difference_in_changes_between_members_as_percent_of_their_mean_size": null}, "HSE06, relaxed against r²SCAN": {"on_each_member's_sign": {"agree": 3, "disagree": 0}, "on_each_pair's_order": {"agree": 1, "disagree": 0, "too_close_to_tell": 2}, "mean_difference": -0.2, "mean_absolute_difference_as_percent_of_the_mean_size": 1.7, "mean_absolute_difference_in_changes_between_members_as_percent_of_their_mean_size": null}}}]}